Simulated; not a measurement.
{"formula": "Cd8Te7Se", "space_group": "F-43m", "property": "pair of antisites", "of": {"defect": "Cd and Te on each other's sites", "ends_as": "another defect, in which an exchanged atom lies far from the site that it was given", "charge": 0}, "method": {"name": "r²SCAN+rVV10 supercell, relaxed in a fixed cell", "program": "dft", "known_error": "It wasn't checked against measurement; in seven tests a larger cell changed it by up to 0.34 eV, and may change it by more where the two atoms aren't neighbours or leave their sites."}, "notes": ["Two nearby atoms of unlike elements, from among Cd and Te, were exchanged in a supercell of 64 atoms that repeats every 12.9 Å, and all atoms were relaxed in the fixed cell.", "Only the neutral defect was calculated, though in a crystal with a gap a charged one may cost less.", "An element's sites are numbered in the order in which the structure lists them.", "The values leave out spin–orbit coupling.", "The remaining notes are on the crystal's structure and ground state.", "Without spin–orbit coupling, a narrow gap in r²SCAN+rVV10 of a compound of Sb, Te, Hg or Tl can be too wide as well as too narrow.", "With spin–orbit coupling a gap in r²SCAN+rVV10 is usually too narrow, so it needn't be nearer the real one than the gap without."], "caution": "The crystal's structure or ground state is in some doubt; see the notes after the results.", "values": {"energy_to_exchange_two_nearby_atoms_eV": 4.07}, "structure": {"cell": {"a": 12.931}, "sites": [["Cd", "16e", 0.1254, 0.1254, 0.1254], ["Cd", "16e", 0.6201, 0.6201, 0.6201], ["Te", "4a", 0, 0, 0], ["Te", "24g", 0.5011, 0.25, 0.25], ["Se", "4b", 0.5, 0.5, 0.5]], "relaxed_in": "r²SCAN+rVV10", "starting_structure": "an ordered model of a disordered alloy, made by putting other elements into a structure from the Materials Project or the Crystallography Open Database and relaxing it with the learned potential PET-OMat"}, "ground_state": {"method": "r²SCAN+rVV10", "program": "dft", "energy_above_hull_meV_per_atom": 7, "magnetic_order": "none"}, "notes_on_the_results": {"notes": ["The cheapest pair is Cd2–Te2 (2.83 Å), whose exchange takes 4.07 eV.", "The exchanged Te ends 1.4 Å from the site that it was given, so the energy is that of what the swap turns into, and not of a plain pair of antisites. The distances that shorten by 0.4 Å or more, to under 3.6 Å, are 1 Cd–Te from 4.39 to 3.45 Å and 2 Cd–Te from 4.55 to 3.58 Å. Besides, 1 Te, 1 Cd and 1 Se move by 1.1 to 1.4 Å.", "The crystal's gap in r²SCAN+rVV10 is 0.98 eV, and the swap leaves 2.0 electrons in it, about 0.6 eV above the valence band.", "A learned potential (PET-OMat) gave DFT its first guesses. It also pushed the atoms around this pair to look for other minima, and the lowest that it reached in that way went back in DFT. Also relaxed: Cd1–Te2 (2.81 Å), 0.45 eV higher; Cd1–Te1 (2.81 Å), 0.60 eV higher; Cd2–Te1 (5.38 Å) from its first guess, 0.90 eV higher; Cd2–Te1 (5.38 Å) from a pushed guess, 0.93 eV higher.", "The remaining notes are on the crystal's structure and ground state.", "The ground state's band edges weren't searched for again with spin–orbit coupling, so its gap with that may be too wide."]}, "run_times": {"this_property": ["The learned potential PET-OMat, relaxations of a supercell with an antisite pair (64 atoms, 4 defect positions): 50 s on 16 vCPUs (Intel Xeon).", "r²SCAN+rVV10 relaxation in a fixed cell, 8 runs (64 atoms, 4 k-points): from 45 s (6 steps) to 2.7 min (17 steps) on 16 vCPUs (AMD EPYC), summing to 12 min.", "r²SCAN+rVV10 single point, 13 runs (64 atoms): from 37 s (4 k-points, spin-polarised) to 3.2 min (3×3×3 k-mesh) on 16 vCPUs (AMD EPYC), summing to 15 min.", "r²SCAN+rVV10 single point, 2 runs (16 atoms): 11 s (16 k-points) and 25 s (108 k-points) on 4 vCPUs (AMD EPYC).", "Together these used 7.5 vCPU-hours.", "Its runs, timed or not, include those on the perfect crystal."]}}